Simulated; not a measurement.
{"formula": "W2Co3Si", "space_group": "P6_3/mmc", "property": "relaxed structure and formation energy", "method": {"name": "r²SCAN", "program": "our DFT code", "known_error": "On magnetic metals in our tests, it missed measured formation enthalpies by 0.08 eV per atom and volumes by 2% on average. Its competing phases and elements may have used any of our builds. Put on one zero, their energies agreed within 0.13 meV per atom in nine of ten, but about one magnetic run in fifty ended in another state."}, "notes": ["A learned potential took the relaxation's first steps, and DFT finished it. No distortion of lower symmetry was looked for, except any that an order of spins or orbitals brings, so the crystal may be unstable against one.", "The values with spin–orbit coupling rest on a further run, with no atom moved and the spins started along c. All the others leave it out. In our tests on six compounds, our DFT code and VASP differed by 0.01 eV per atom on average in the coupling's effect on the formation energy.", "The hull is built from a list of measured and predicted phases of these elements, in the same method. Most of those were relaxed by a learned potential and then loosely by DFT, which in a few left the potential's cell as it was.", "In our tests the cohesive energies of 22 transition metals missed by 0.4 eV per atom on average, and a compound carries its elements' errors in proportion.", "The states at the Fermi level are averaged over about 0.1 eV.", "The formation energy is relative to bcc W, ferromagnetic fcc Co (lower in r²SCAN than its usual form) and diamond Si.", "r²SCAN puts the magnetic metals Cr, Fe and Co too low in energy beside many of their compounds, so one that has been made can seem unstable, most of all where that element is among its competing phases. In our tests, the formation energies of CoSb, Co₂P, Zr₂Co, HfCo₂, FeGe, FeSi and Cr₃Si lay about 0.1 to 0.2 eV per atom above measured ones, but those of Pt's alloys with Cr or Fe (CrPt₃, FePt, FePt₃ and Fe₃Pt) lay about as far below."], "caution": "Some of these results are doubtful; see the notes after them.", "structure": {"cell": {"a": 4.714, "c": 7.373}, "sites": [["W", "4f", "1/3", "2/3", 0.0641], ["Co", "6h", 0.8294, 0.6588, 0.25], ["Si", "2a", 0, 0, 0]], "relaxed_in": "r²SCAN", "before_relaxation": {"source": "a calculated one, made by putting other elements into a structure from the Materials Project or the Crystallography Open Database and relaxing it with the learned potential PET-OMat", "space_group": "P6_3/mmc", "cell": {"a": 4.763, "c": 7.419}, "sites": [["W", "4f", "1/3", "2/3", 0.0645], ["Co", "6h", 0.8296, 0.6592, 0.25], ["Si", "2a", 0, 0, 0]]}}, "values": {"formation_energy_eV_per_atom": -0.169, "energy_above_hull_meV_per_atom": 24, "cohesive_energy_eV_per_atom": 5.97, "band_gap_eV": 0.0, "states_at_fermi_level_per_eV_per_atom": 0.88, "unenhanced_sommerfeld_coefficient_mJ_per_K2_per_mol_of_atoms": 2.07, "density_g_per_cm3": 13.4, "volume_Å3_per_atom": 11.82, "magnetic_order": "ferromagnetic", "kind_of_order_is_decided_in_this_method": false, "net_moment_μB_per_formula_unit": 0.78, "formation_energy_with_spin_orbit_eV_per_atom": -0.159, "band_gap_with_spin_orbit_eV": 0.0, "states_at_fermi_level_with_spin_orbit_per_eV_per_atom": 0.93, "dimensions_of_bonding": 3, "is_polar": false, "nearest_neighbours_Å": {"Co–Co": 2.3, "Co–Si": 2.31, "W–Co": 2.67}, "neighbours": {"W": "9 Co (3 at 2.67 and 6 at 2.73 Å), 4 W (1 at 2.74 and 3 at 2.88 Å) and 3 Si at 2.76 Å", "Co": "4 Co (2 at 2.30 and 2 at 2.41 Å), 2 Si at 2.31 Å and 6 W (2 at 2.67 and 4 at 2.73 Å) [icosahedron]", "Si": "6 Co at 2.31 Å and 6 W at 2.76 Å [icosahedron]"}, "shortest_distances_of_other_pairs_Å": {"Si–Si": 3.69}, "lowest_mixture_of_other_formulas": [{"formula": "WCoSi", "space_group": "Ama2", "share_of_atoms": 0.5, "formation_energy_eV_per_atom": -0.387, "structure_is_from": "our own calculations"}, {"formula": "Co", "share_of_atoms": 0.333}, {"formula": "W", "share_of_atoms": 0.167}], "energy_above_that_mixture_meV_per_atom": 24}, "notes_on_the_results": {"notes": ["Another structure of this formula, one from our own calculations in space group Cmcm, lies 14 meV per atom below the crystal. That structure has a formation energy of −0.183 eV per atom and 11.9 Å³ per atom, and is listed with 12 atoms in its primitive cell. On its own mesh of k-points, that structure's gap is zero in r²SCAN.", "The relaxed crystal is itself among the listed phases, one from Alexandria.", "The magnetic order is undecided, since the lowest states are too close to rank with confidence. DFT often gives a metal weak moments that the real one lacks, so this one's may not be real."]}, "run_times": {"relaxation_and_ground_state": ["Our DFT code, r²SCAN single point, 4 runs (12 atoms): from 6 s (75 k-points, spin-polarised) to 32 s (756 k-points, spin-polarised) on 4 vCPUs, summing to 71 s.", "Our DFT code, r²SCAN relaxation, 3 runs (12 atoms): from 19 s (320 k-points, spin-polarised, 5 steps) to 39 s (756 k-points, spin-polarised, 4 steps) on 4 vCPUs, summing to 77 s.", "Our DFT code, r²SCAN relaxation (12 atoms, 847 k-points, spin-polarised, 4 steps): 12 s on 16 vCPUs (AMD EPYC).", "Our DFT code, r²SCAN single point, 4 runs (12 atoms, light settings): from 15 s (486 k-points) to 55 s (486 k-points, spin-polarised) on 4 vCPUs (AMD EPYC), summing to 2.1 min.", "Our DFT code, r²SCAN single point, 11 runs (spin-polarised): from 18 s (12 atoms, 486 k-points, light settings) to 67 s (24 atoms, 300 k-points, light settings) on 16 vCPUs (AMD EPYC), summing to 7.1 min.", "Our DFT code, r²SCAN relaxation, 2 runs (24 atoms, 144 k-points, spin-polarised, 6 steps): 38 to 94 s each on 16 vCPUs (AMD EPYC).", "Our DFT code, r²SCAN single point with band energies (12 atoms, 756 k-points, bands at 138 k-points, spin-polarised): 3 s on one H100 GPU.", "Our DFT code, r²SCAN single point with density of states (12 atoms, 144 k-points, 1,152-point k-mesh for the density of states, spin-polarised): 20 s on 4 vCPUs (Intel Xeon 6975P-C).", "Our DFT code, r²SCAN+SOC single point with density of states (12 atoms, 144 k-points, 1,152-point k-mesh for the density of states): 1.9 min on 16 vCPUs (AMD EPYC).", "Together these used 3.4 vCPU-hours and 3 s of an H100."]}}